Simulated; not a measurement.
{"property": "capture of carriers at a defect's level", "host": "monoclinic HfO₂", "formula": "HfO2", "space_group": "P2_1/c", "defect": "an interstitial Rh", "symbol": "Rh_i", "level": "(+2/+1)", "series": ["Capture at the levels of Rh_i in monoclinic HfO₂", "Capture at the (+2/+1) level of Rh_i in monoclinic HfO₂, alone and with a neighbouring defect", "Capture at the (+2/+1) level of interstitials in monoclinic HfO₂", "Capture at the (+2/+1) level of interstitial Rh, in several hosts"], "method": "Every value is calculated by DFT, and not measured, in our plane-wave PAW DFT code. Each is under its method's name: the screened hybrid HSE06; DD-r²SCAN, which is r²SCAN with a share of 1/ε∞ = 0.22 of unscreened exact exchange; the middle-range hybrid HISS; or plain r²SCAN, whose gap is too narrow. The cell has 144 sites, on r²SCAN's lattice, with one mean-value k-point and smooth cutoffs centred on 510 eV (HSE06 and HISS) and 540 eV (DD-r²SCAN and r²SCAN). Each charge's start came from a search of many sites, shapes and spins in r²SCAN and HSE06. HSE06 relaxed those starts. To find two states that a downhill path joins, one charge's structure is then given the other charge and relaxed. Each method relaxed both states at those spins, and followed each along the line through the minima, with closed shells kept unpolarised. Lower electronic states were searched for at both minima's structures, and not at the other points. The points take a looser SCF tolerance than the default, which moved a test's energy by under 0.2 meV. Where the carrier leaves its orbital on the defect, the difference of the two curves is extended as a straight line. Levels have Kumagai and Oba's correction (Phys. Rev. B 89, 195205), and count from that method's own band edges. The ions beyond the cell are added, as a second vibration that a point charge displaces, to the relaxation energies, Huang–Rhys factors, light, barriers and cross-sections. Cross-sections follow Alkauskas, Yan and Van de Walle (Phys. Rev. B 90, 075202), on each method's anharmonic curves. All take HSE06's electron–phonon coupling with the bands within 26 meV of the edge, uncorrected for the cell's charge, and a point charge's Sommerfeld factor at HSE06's harmonic mean mass. That analysis is by our own code. There is no spin–orbit coupling, dispersion term, vibrational entropy or narrowing of the gap by vibrations.", "lab_check": {"result": "This kind missed most of the marks that were set before it was compared with measurements. Only its levels passed. The figures are HSE06's, mostly for Si, Ge and GaN, and no gate oxide or silicon nitride was checked.", "levels": "Passed in HSE06 and DD-r²SCAN, and missed in the other two. 55 of 57 were found, and missed by 0.13 eV on average (10% of the gap), and by up to 0.67. DD-r²SCAN's missed by 0.13, HISS's by 0.18 and r²SCAN's by 0.28. Differences within a host missed by 0.14 eV, which is 90% of their mean size, though those over 0.2 eV had the right sign in 93% of pairs. The only three in oxides (Ga₂O₃ and ZnO) were all about 0.4 eV too shallow (34 to 71% of their depth). HSE06's gaps of GaN and AlN are 8% too narrow, and the other hybrids' 5 to 16% too wide. Oxides' gaps may be further off.", "relaxation_energies": "Missed. 20 were too large by 0.17 eV on average (53% of the measured mean), as an offset and not a factor, and the other hybrids' were larger still. In GaN about 0.07 eV of that comes from how the measured ones are defined. Changes within a host were good to 28%, and those over 0.1 eV had the right sign in 96% of pairs. Ten phonon energies were 37% too low, largely as they leave out the ions beyond the cell.", "light": "Missed. All 16 energies were too low, by 0.45 eV on average (17%; DD-r²SCAN's missed by 12% and HISS's by 11%) and by up to 1.3 in ZnO, though changes over 0.2 eV within a host all had the right sign. Ten widths in GaN were within 11% on average, but their order was unreliable.", "cross_sections": "Missed badly. 30 of 44 got a value. The 16 that release under three times their relaxation energy were off by a median factor of 10, and by up to 10⁵. The other 14 were off by a median factor of about 6,000, and by up to 10¹⁰ or more, nearly all too low, as were all 7 at attractive centres.", "barriers": "Missed. The cross-sections' own had a value for only 11, which missed by 0.02 eV on average, or as much as their size. Of the 16 classical barriers on the curves, 8 were under 0.1 eV, and the rest were 0.12 to 2.3 eV. So a high barrier or a small cross-section here doesn't show that the real capture is slow."}, "known_error": "A random sample, of 69 levels of 25 defects, was repeated in HSE06 in a cell about twice as large, at one k-point. In gaps over 2 eV the levels moved by 0.3% of the gap on average, the relaxation energies by 1.5% of their mean and the barriers by 5% of theirs. In narrower gaps those were 1.3%, 7% and 27%, the last mostly in a few cases. Cross-sections typically moved under twofold, but at worst by over 10⁵ (in Ge). By the later, fuller set of those repeats, about one in nine distances between the minima, and one in seven Huang–Rhys factors, moved by 10% or more. Searching 26 crossings in all coordinates changed their barriers by about 20% of their mean, and lowered 5 by over 0.1 eV. In a small cell, VASP's HSE06 repeated 172 sums of the two relaxation energies to 0.3% of their mean in the wider gaps, and to 0.5% in the narrower. In one more it ended in another electronic state, and was 55% higher. A barrier that rests on an extended curve is rough. Searching 47 defects again, with three times the random moves, found a state that was over 0.1 eV lower at 5 of their 154 stable charges (3%), all in oxides.", "definitions": "Q is the mass-weighted distance along the straight line from the higher charge's minimum (x = 0) to the lower's (x = 1). A charge's relaxation energy is its energy at the other's structure above its own minimum. Its phonon energy is from the cell's curvature along Q about that minimum, and its Huang–Rhys factor counts the phonons in its relaxation. A barrier on the curves is the least classical energy at which the two states meet, with the carrier at its band's edge. Tunnelling or a crossing off the line can make a real activation energy far lower, and a repulsive centre's field adds to it. Marcus's is (released − λ)²/4λ, for the mean relaxation energy λ, where the two are within twofold. A capture is inverted if it releases more than the final charge's relaxation energy. Light's energies are vertical ones, between the level and that band's edge. They're given where they lie in the gap and both charges keep the carrier on the defect, and don't show that it glows. A width is at half height, for a Gaussian. It takes one vibration along the line for all those in the cell, and so is narrower than they would give wherever soft and stiff ones both take part. A cross-section is for direct capture by many phonons alone, into one final structure, and is the coefficient over √(3kT/m), with the density-of-states mass. It leaves out capture through excited or hydrogen-like states, other vibrations, Auger capture and light, so a real one can be far larger. The carrier is taken to be in its band, though many oxides trap holes by themselves. A host's atom between the sites, with an empty site beside it, has sometimes just swung aside by about 1 Å, with its bonds whole. A small v is a vacancy.", "notes_with_values_in_HSE06_unless_they_name_another_method": ["In this host HSE06 traps a hole with no defect, about 0.11 eV from its band's edge. So a defect binds one only by as much as its level is deeper than that."], "band_gap_eV": {"HSE06": 5.72, "DD-r²SCAN": 6.58, "HISS": 6.58, "r²SCAN": 4.59}, "level_above_valence_band_eV": {"HSE06": 2.21, "DD-r²SCAN": 2.74, "HISS": 2.85, "r²SCAN": 1.53}, "distance_between_the_minima_u½Å": {"HSE06": 2.44, "DD-r²SCAN": 2.44, "HISS": 2.41, "r²SCAN": 2.44}, "longest_move_of_an_atom_Å": {"HSE06": 0.16, "DD-r²SCAN": 0.16, "HISS": 0.16, "r²SCAN": 0.16}, "part_of_each_relaxation_energy_from_ions_beyond_the_cell_eV": 0.28, "states": [{"charge": 2, "net_spin_μB": 1, "structure_in_HSE06": "One Rh lies between the sites, with 4 O at 2.00 to 2.01 Å and 2 Hf at 2.57 Å.", "relaxation_energy_eV": {"HSE06": 0.91, "DD-r²SCAN": 0.94, "HISS": 0.97, "r²SCAN": 0.85}, "phonon_energy_meV": {"HSE06": 30, "DD-r²SCAN": 30, "HISS": 31, "r²SCAN": 28}, "Huang_Rhys_factor": {"HSE06": 25.0, "DD-r²SCAN": 25.0, "HISS": 25.0, "r²SCAN": 24.0}}, {"charge": 1, "net_spin_μB": 0, "structure_in_HSE06": "One Rh lies between the sites, with 4 O at 2.03 Å and 2 Hf at 2.51 Å.", "relaxation_energy_eV": {"HSE06": 0.98, "DD-r²SCAN": 1.0, "HISS": 1.03, "r²SCAN": 0.93}, "phonon_energy_meV": {"HSE06": 32, "DD-r²SCAN": 32, "HISS": 33, "r²SCAN": 31}, "Huang_Rhys_factor": {"HSE06": 25.0, "DD-r²SCAN": 26.0, "HISS": 26.0, "r²SCAN": 24.0}}], "electron_capture": {"reaction": "Rh_i(+2) + e⁻ → Rh_i(+1)", "centre": "attractive", "energy_released_eV": {"HSE06": 3.51, "DD-r²SCAN": 3.84, "HISS": 3.73, "r²SCAN": 3.05}, "Marcus's_barrier_eV": {"HSE06": 1.74, "DD-r²SCAN": 2.12, "HISS": 1.85, "r²SCAN": 1.31}, "emitted_light_eV": {"HSE06": 2.53, "DD-r²SCAN": 2.84, "HISS": 2.69, "r²SCAN": 2.13}, "its_width_at_0_K_eV": {"HSE06": 0.5, "DD-r²SCAN": 0.51, "HISS": 0.52, "r²SCAN": 0.49}, "absorbed_light_that_frees_the_carrier_eV": {"HSE06": 4.42, "DD-r²SCAN": 4.78, "HISS": 4.7, "r²SCAN": 3.91}, "doubts_on_the_cross_section": "In HSE06 the capture releases over three times its relaxation energy, where one vibration gives far too little, and other routes usually take over. The coupling along the line is very weak, as it is where symmetry forbids it, so other vibrations, or a band just past the edge, may carry the capture. An attractive centre often captures much faster through its hydrogen-like states.", "direct_multiphonon_cross_section_at_300_K_cm²": {"HSE06": "under 1e-24", "DD-r²SCAN": "under 1e-24", "HISS": "under 1e-24", "r²SCAN": "under 1e-24"}, "in_HSE06": {"coupling_eV_per_u½Å": 0.0004, "coupling_taken_at": "Rh_i(+1)", "Sommerfeld_factor_at_300_K": 21.0}}, "hole_capture": {"reaction": "Rh_i(+1) + h⁺ → Rh_i(+2)", "centre": "repulsive", "energy_released_eV": {"HSE06": 2.21, "DD-r²SCAN": 2.74, "HISS": 2.85, "r²SCAN": 1.53}, "barrier_rests_on_an_extended_curve_in": "HISS", "Marcus's_barrier_eV": {"HSE06": 0.43, "DD-r²SCAN": 0.81, "HISS": 0.85, "r²SCAN": 0.11}, "emitted_light_eV": {"HSE06": 1.3, "DD-r²SCAN": 1.8, "HISS": 1.88, "r²SCAN": 0.68}, "its_width_at_0_K_eV": {"HSE06": 0.48, "DD-r²SCAN": 0.48, "HISS": 0.49, "r²SCAN": 0.46}, "absorbed_light_that_frees_the_carrier_eV": {"HSE06": 3.19, "DD-r²SCAN": 3.74, "HISS": 3.88, "r²SCAN": 2.46}, "doubts_on_the_cross_section": "With the coupling at Rh_i(+1) instead, HSE06 gives 3.2e-24 cm².", "direct_multiphonon_cross_section_at_300_K_cm²": {"HSE06": 2.8e-22, "DD-r²SCAN": "under 1e-24", "HISS": "under 1e-24", "r²SCAN": 5.8e-19}, "in_HSE06": {"coupling_eV_per_u½Å": 0.023, "coupling_taken_at": "Rh_i(+2)", "Sommerfeld_factor_at_300_K": 0.0014, "coefficient_at_300_K_cm³_per_s": 1.9e-15, "cross_section_cm²": {"150 K": 7e-24, "450 K": 4e-21}, "its_activation_energy_near_300_K_eV": 0.16}}, "agreement_between_methods": {"the_level_lies": {"in the gap's lower half": "HSE06, DD-r²SCAN, HISS and r²SCAN"}, "the_lower_barrier_on_the_curves_is": {"the hole's": "HSE06, DD-r²SCAN, HISS and r²SCAN"}, "the_electron's_capture_is": {"inverted": "HSE06, DD-r²SCAN, HISS and r²SCAN"}, "the_hole's_capture_is": {"inverted": "HSE06, DD-r²SCAN, HISS and r²SCAN"}, "range_of_λ_among_the_hybrids_as_percent_of_its_mean": 6}, "atoms_in_HSE06": {"orbital_that_takes_the_carrier": "By Löwdin's projections at x = 0.5 and one k-point, which can make like atoms differ, it has 77% on Rh1 (mostly d), 5% on O5 (mostly p) and 5% on O6 (mostly p), and 1% on the half of the atoms that is furthest from the defect.", "bonds_and_near_distances_that_change_most_Å_from_+2_to_+1": ["Hf5–O5 2.212 → 2.095", "Hf6–O6 2.211 → 2.095", "Hf2–Rh1 2.567 → 2.514", "Hf1–Rh1 2.567 → 2.515", "Hf4–O5 2.263 → 2.225", "Hf3–O6 2.263 → 2.225"], "columns": "atom | place at x = 0, in Å from the defect's middle | move to x = 1, in Å | moments at x = 0 and 1, in μB | Bader charges likewise", "nearest_atoms": ["Rh1 | 0.00 0.00 0.00 | 0.00 0.00 0.00 | 0.78 0.00 | 0.91 0.46", "O1 | 0.53 -1.73 -0.86 | 0.01 -0.03 -0.01 | 0.01 0.00 | -1.27 -1.29", "O2 | -0.53 1.73 0.86 | -0.01 0.03 0.01 | 0.01 0.00 | -1.27 -1.29", "O3 | -0.03 -0.89 1.80 | -0.01 -0.02 0.01 | 0.00 0.00 | -1.28 -1.30", "O4 | 0.03 0.89 -1.80 | 0.01 0.02 -0.01 | 0.00 0.00 | -1.28 -1.30", "Hf1 | -1.90 0.22 1.71 | 0.02 -0.04 -0.06 | 0.01 0.00 | 2.70 2.69", "Hf2 | 1.90 -0.23 -1.71 | -0.02 0.04 0.06 | 0.01 0.00 | 2.70 2.69", "O5 | 2.29 1.24 -0.14 | 0.15 0.06 -0.03 | 0.07 0.00 | -1.39 -1.40", "O6 | -2.29 -1.24 0.14 | -0.14 -0.06 0.03 | 0.07 0.00 | -1.39 -1.40", "Hf3 | -3.45 -0.21 -1.51 | -0.02 -0.02 0.02 | 0.00 0.00 | 2.78 2.77", "Hf4 | 3.45 0.21 1.51 | 0.02 0.02 -0.02 | 0.00 0.00 | 2.78 2.77", "Hf5 | 3.92 2.39 -1.09 | 0.03 0.01 -0.01 | 0.01 0.00 | 2.77 2.77", "Hf6 | -3.92 -2.39 1.09 | -0.03 -0.01 0.01 | 0.01 0.00 | 2.77 2.77"]}, "curves_in_HSE06": {"columns": "x | Q in u½Å | the cell's energy in eV above its own minimum, of Rh_i(+2) | of Rh_i(+1). Brackets mark a point that the curve leaves out, as one charge's electrons are changing their state there or before it, and a dash one that wasn't obtained.", "points": ["-2.05 | -4.98 | 2.602 | 6.015", "-1.50 | -3.66 | 1.401 | 4.164", "-0.98 | -2.40 | 0.600 | 2.659", "-0.47 | -1.16 | 0.139 | 1.488", "0.00 | 0.00 | 0.000 | 0.693", "0.25 | 0.61 | 0.039 | 0.392", "0.50 | 1.22 | 0.155 | 0.176", "0.75 | 1.83 | 0.351 | 0.044", "1.00 | 2.44 | 0.625 | 0.000", "1.45 | 3.52 | 1.310 | 0.144", "1.91 | 4.64 | 2.285 | 0.607", "2.37 | 5.77 | (3.538) | 1.409", "2.84 | 6.92 | – | 2.611"]}, "host_crystal": {"primitive_cell_Å": ["5.1136 0.0000 -0.0068", "0.0000 5.1816 0.0000", "-0.8647 0.0000 5.2237"], "supercell_matrix": [[-1, 2, -1], [1, 2, 1], [2, -1, -1]], "nearest_image_Å": 12.4, "means_over_directions_in_r²SCAN": {"optical_permittivity": 4.55, "static_permittivity": 17.6, "mean_longitudinal_optical_phonon_meV": 83}, "masses_of_one_band_and_valley_in_HSE06": {"electron": {"density_of_states": 1.6, "harmonic_mean": 1.3}, "hole": {"density_of_states": 3.1, "harmonic_mean": 2.7}}}, "run_times": ["HSE06 relaxation and search for lower electronic states in our DFT code, 3 runs (145 atoms): 29 to 35 s each on one H100.", "HSE06 in our DFT code: both charges' relaxations, the points of both curves, and the searches for lower electronic states (145 atoms): 261 s on one H100.", "HSE06 relaxation of the perfect supercell, and band edges in the primitive cell, in our DFT code (144 atoms): 19 s on one H200.", "HSE06 electron–phonon couplings with the band edges in our DFT code (145 atoms): 198 s on one H100.", "DD-r²SCAN in our DFT code: both charges' relaxations, the points of both curves, and the searches for lower electronic states (145 atoms): 319 s on one H100.", "DD-r²SCAN relaxation of the perfect supercell, and band edges in the primitive cell, in our DFT code (144 atoms): 17 s on one H200.", "HISS in our DFT code: both charges' relaxations, the points of both curves, and the searches for lower electronic states (145 atoms): 358 s on one H100.", "HISS relaxation of the perfect supercell, and band edges in the primitive cell, in our DFT code (144 atoms): 49 s on one H200.", "r²SCAN in our DFT code: both charges' relaxations, the points of both curves, and the searches for lower electronic states (145 atoms): 1,971 s on 32 vCPUs (AMD EPYC 9755).", "r²SCAN relaxation of the perfect supercell, and band edges in the primitive cell, in our DFT code (144 atoms): 20 s on 32 vCPUs (AMD EPYC)."]}